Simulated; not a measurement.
{"formula": "SrRh2Ga2", "space_group": "Fddd", "property": "phonon-limited electrical resistivity", "method": {"name": "An attempt at harmonic phonons and their coupling to the electrons by linear response in r²SCAN, without spin–orbit coupling", "program": "dft", "known_error": "In our tests it gave 0.35 to 1.6 times the measured resistivities of 37 compounds, and typically 0.85 times."}, "caution": "The crystal's structure or ground state is in some doubt; see the notes after the results.", "values": {"resistivity_300K_microohm_cm": null}, "structure": {"origin_choice": 2, "cell": {"a": 5.785, "b": 10.507, "c": 13.393}, "sites": [["Sr", "8a", 0.125, 0.125, 0.125], ["Rh", "16g", 0.125, 0.125, 0.5082], ["Ga", "16f", 0.125, 0.4448, 0.125]], "relaxed_in": "r²SCAN", "starting_structure": "a calculated one from the Materials Project"}, "ground_state": {"method": "r²SCAN", "program": "dft", "energy_above_hull_meV_per_atom": 0, "magnetic_order": "none"}, "notes_on_the_results": {"notes": ["No value is given. On its mesh of k-points, and without spin–orbit coupling, r²SCAN gives it a gap of about 0.2 eV, so the linear response wasn't started. The crystal may be a semiconductor, or a semimetal whose small pockets that mesh misses.", "The remaining notes are on the crystal's structure and ground state.", "The ground state's bands, in r²SCAN, touch or overlap only slightly, and that functional can close a real gap."]}, "run_times": {"this_property": ["r²SCAN single point, 3 runs (10 atoms): from 7 s (4×4×4 k-mesh) to 18 s (256 k-points) on 4 vCPUs (AMD EPYC), summing to 41 s.", "r²SCAN relaxation (10 atoms, 5×5×5 k-mesh, 2 steps): 7 s on 16 vCPUs (AMD EPYC).", "Together these used 4.6 vCPU-minutes."]}}